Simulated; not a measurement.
{"formula": "In3Ga", "space_group": "P4/mmm", "property": "optical response and colour of a metal", "method": {"name": "r²SCAN", "program": "dft", "known_error": "In our tests on 21 metals, its reflectance near 633 nm missed the measured one by 4 percentage points in the median, but by 19 to 28 in copper, TiN and AuAl₂, and in an earlier test by 38 in VN."}, "notes": ["The spectrum is that of independent particles, without local fields or spin–orbit coupling. The free electrons' damping isn't calculated, but taken as 0.1 eV. The transitions between bands are smeared by 0.1 eV, and their lifetimes, which would smooth peaks and dips, are left out.", "A reflectance is a flat surface's at normal incidence, and the colour is that of its mirror reflection in daylight. They and ε are means over polarisations. The film is free-standing and has that mean ε, and the sunlight is AM1.5G. The sphere is far smaller than the wavelength, and a value for a range is a mean over photon energy.", "The lowest plasmon is taken as the first energy at which ε₁ rises through zero with an ε₂ under 2, or under 5 if that zero is sharp. The strongest peak of energy loss can lie far higher. Over 8 eV ε₁ often grazes zero, so the plasmon can be many eV wide, and another zero could have counted. Its energy hasn't been tested against measurement."], "caution": "The crystal's structure or ground state is in some doubt; see the notes after the results.", "values": {"unscreened_plasma_energy_of_free_electrons_eV": 10.22, "polarisation_of_plasmon_and_onset": "none, as they are those of the mean ε", "lowest_plasmon_eV": 11.53, "interband_onset_eV": null, "reflectance_percent": {"450 nm": 90, "550 nm": 90, "633 nm": 89, "650 nm": 89}, "permittivity_at_633_nm": {"ε1": -42, "ε2": 18}, "interband_ε2": {"0.5 eV": 115, "0.75 eV": 61, "1 eV": 46, "1.25 eV": 47, "1.5 eV": 30, "2 eV": 16, "3 eV": 4.7, "5 eV": 1.0}, "plasmonic_quality_−ε1/ε2_at_633_nm": 2.3, "colour_CIELAB": {"L*": 96, "a*": 0, "b*": 0, "C*": 1}, "sunlight_absorbed_by_an_opaque_piece_percent": 10, "daylight_through_a_10_nm_film_percent": 13, "width_of_hyperbolic_range_eV": 0.0, "absorption_of_a_small_sphere_in_water_um2_per_um3": {"400 to 700 nm": 3.4, "700 to 1350 nm": 0.92}, "mean_interband_ε2_from_800_to_2500_nm": 53}, "structure": {"cell": {"a": 3.191, "c": 9.528}, "sites": [["In", "1a", 0, 0, 0], ["In", "2h", 0.5, 0.5, 0.2699], ["Ga", "1b", 0, 0, 0.5]], "relaxed_in": "r²SCAN", "starting_structure": "a guess, made by putting other elements into another crystal's structure, and relaxing or resizing it with learned potentials"}, "ground_state": {"method": "r²SCAN", "program": "dft", "energy_above_hull_meV_per_atom": 72, "magnetic_order": "none"}, "notes_on_the_results": {"notes": ["The free electrons' plasma energy is 10.22 eV (10.2 across c and 10.3 along c). With the transitions between bands, the lowest plasmon lies at 11.53 eV, where the mean ε₁ rises through zero and ε₂, with the free electrons' part, is 0.06.", "The mean ε₂ of the transitions between bands is already over 1 at 0.3 eV, the lowest energy that is looked at, so no onset is given. A clear window, in which it stays under 1 just above the plasmon, is looked for only where the plasmon lies under 5 eV.", "The absorption of a small sphere of it in water has no strong, clear peak between 0.5 and 5 eV, but rises to 58 μm² per μm³ by 5 eV. The sphere's plasmon needs ε₁ near −3.5 and a small ε₂.", "The remaining notes are on the crystal's structure and ground state.", "Started from a learned potential's guess instead, DFT relaxes the crystal into another form, with space group P4/mmm and 24.19 Å³ per atom, which is 4 meV per atom lower."]}, "run_times": {"this_property": ["r²SCAN single point with independent-particle optics (4 atoms, 588 k-points, 147-point k-mesh for the optics, 58 bands, k·p interpolation between the k-points): 38 s on 4 vCPUs (AMD EPYC)."]}}